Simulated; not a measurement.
{"formula": "Na3PS4", "space_group": "P-42_1c", "property": "second-order optical susceptibility", "method": {"name": "r²SCAN perturbation theory to third order, for the electrons at low frequency with the ions held", "program": "The DFT code, with our own scripts for the figures over directions", "known_error": "In our tests on 17 crystals with gaps over 1.5 eV in r²SCAN, a main entry was typically 15% from the one measured with infrared light and at worst 3 times it, in NaNO₂, and small entries were far rougher."}, "notes": ["The response has local fields but no excitons, and keeps r²SCAN's own gap, which is about 2.7 eV on its k-mesh, though a mesh can miss the band edges.", "d is half of χ⁽²⁾, in Voigt's notation with x, y and z along a, b and c. Symmetry, and Kleinman's at low frequency, gives the entries that aren't listed, and all change sign in the inverted crystal.", "A powder's d is Kurtz and Perry's root mean square over orientations, which ignores phase matching. The largest d is a size, without its sign.", "Miller's ratio is the powder's d over the cube of the mean linear susceptibility.", "A direction in square brackets is a lattice vector's.", "The remaining notes are on the crystal's structure and ground state.", "The gap in r²SCAN is typically 20 to 30% too narrow, by our tests."], "values": {"powder_d_pm_per_V": 7.74, "largest_d_with_pump_and_harmonic_polarised_alike_pm_per_V": 10.6, "light_polarised_for_that_d": "along [111]", "d_pm_per_V": {"d14": -9.16}, "refractive_indices_for_light_polarised": {"across c": 1.969, "along c": 1.957}, "miller_ratio_pm_per_V": 0.331}, "structure": {"cell": {"a": 6.925, "c": 7.114}, "sites": [["Na", "2a", 0, 0, 0], ["Na", "4d", 0, 0.5, 0.0844], ["P", "2b", 0, 0, 0.5], ["S", "8e", 0.151, 0.1914, 0.3349]], "relaxed_in": "r²SCAN", "starting_structure": "a measured one from the Crystallography Open Database"}, "ground_state": {"method": "r²SCAN", "program": "dft", "energy_above_hull_meV_per_atom": 0, "magnetic_order": "none"}, "notes_on_the_results": {"notes": ["The remaining notes are on the crystal's structure and ground state.", "An estimate puts this formula's other structure higher. It rests on a stored DFT result in the DFT code's r²SCAN+rVV10, shifted by a fit to the scale of the DFT code's r²SCAN. Only the shift depends on a structure that a learned potential relaxed."]}, "run_times": {"this_property": ["r²SCAN DFPT Raman tensors and χ⁽²⁾ with their ground state (16 atoms, 4×4×4 k-mesh, further k-points of its own for the field's response): 45 s on 16 vCPUs (AMD EPYC)."]}}